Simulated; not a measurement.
{"series": "Displacing Al, bonded to 4 As, in AlAs (zinc blende structure)", "what_changes": "the kick's direction (indexed in cubic axes)", "about": "These values are gathered from the members' own records, and the series may have further members that aren't given here. A pair of members is compared in the methods that have both. The methods disagree on it if two put it in opposite orders, each by more than any stated margin, and it's otherwise too close to tell if one is within that margin. Signs are counted likewise. A percentage is null where the mean size is within the margin. Agreement between methods doesn't show that they're right.", "quantities": [{"quantity": "the threshold displacement energy for any lasting damage, in eV", "methods_and_checks": ["Molecular dynamics in r²SCAN, in VASP, from rest, in cells of about 140 to 200 atoms. The damage may be among any of the crystal's elements, and not only the struck one. In tetrahedral semiconductors this method passed its check against measurements. It sets r²SCAN's least threshold for a vacancy and an interstitial, over 10 to 16 directions, against one study's least threshold for each atom, as measured by irradiation with electrons: Si in Si, 10.4 against 12.9 eV (−19%, Loferski and Rappaport, Phys. Rev. 111, 432 (1958)); Ge in Ge, 9.52 against 14.5 eV (−34%, Loferski and Rappaport, Phys. Rev. 111, 432 (1958)); C in diamond, 31.1 against 35 eV (−11%, Phys. Rev. B 14, 3690 (1976)); C in SiC (3C), 18 against 21 eV (−14%, Limoge, C. R. Physique 9, 370 (2008)); As in GaAs, 10.4 against 10 eV (+4%, Barry et al., IEEE Trans. Nucl. Sci. 37, 1726 (1990)); P in InP, 10.4 against 8 eV (+30%, Massarani and Bourgoin, Phys. Rev. B 34, 2470 (1986)); Ga in GaN, 23.7 against 19 eV (+25%, IEEE Trans. Nucl. Sci. (2002)). The median error is 19%, against a pass mark of 25%. Of the 13 pairs whose measured values differ by a factor of 1.5 or more, 11 are in the right order, against a mark of 80%, and the error in their log ratios is 32% of those ratios' size, against a mark of 50%. Our rule for an empty site was changed after InP's first results had been seen. That is 7 of the 14 atoms that were planned, and the rest were left out for their cost and their little use in chips. Indium in InP wasn't among them, as its two measurements disagree (3 to 4 eV, and 6.7), but our 10.4 eV is at least 55% over both, and with 6.7 the pairs' order would just miss its mark. Our damage may be among any element and has to last only a picosecond or less, whereas a measurement is put down to one element, and sees only defects that last far longer."], "members": [{"member": "about 3° off [1 0 0], 53° from pointing at a bonded neighbour", "r²SCAN": 23.7}, {"member": "about 3° off [1 1 1], 3° from pointing at a bonded neighbour", "r²SCAN": 23.7}, {"member": "about 3° off [−1 −1 −1], 68° from pointing at a bonded neighbour", "r²SCAN": 8.69}, {"member": "about 3° off [1 1 0], 38° from pointing at a bonded neighbour", "r²SCAN": 11.4}, {"member": "random direction 1, along [−1 1 0.2], 43° from pointing at a bonded neighbour", "r²SCAN": 10.4}, {"member": "random direction 2, along [−1 0.15 0.55], 46° from pointing at a bonded neighbour", "r²SCAN": 28.4}, {"member": "random direction 3, along [−1 −0.72 0.65], 11° from pointing at a bonded neighbour", "note": "The site that is emptied is one of As.", "r²SCAN": 21.6}, {"member": "random direction 4, along [0.34 0.92 −1], 49° from pointing at a bonded neighbour", "r²SCAN": 9.52}, {"member": "random direction 5, along [0.27 −0.77 1], 48° from pointing at a bonded neighbour", "r²SCAN": 10.4}, {"member": "random direction 6, along [1 1 0.17], 28° from pointing at a bonded neighbour", "r²SCAN": 16.4}]}, {"quantity": "the threshold displacement energy for a vacancy and an interstitial, in eV", "methods_and_checks": ["Molecular dynamics in r²SCAN, in VASP, from rest, in cells of about 140 to 200 atoms. The damage may be among any of the crystal's elements, and not only the struck one. In tetrahedral semiconductors this method passed its check against measurements. It sets r²SCAN's least threshold for a vacancy and an interstitial, over 10 to 16 directions, against one study's least threshold for each atom, as measured by irradiation with electrons: Si in Si, 10.4 against 12.9 eV (−19%, Loferski and Rappaport, Phys. Rev. 111, 432 (1958)); Ge in Ge, 9.52 against 14.5 eV (−34%, Loferski and Rappaport, Phys. Rev. 111, 432 (1958)); C in diamond, 31.1 against 35 eV (−11%, Phys. Rev. B 14, 3690 (1976)); C in SiC (3C), 18 against 21 eV (−14%, Limoge, C. R. Physique 9, 370 (2008)); As in GaAs, 10.4 against 10 eV (+4%, Barry et al., IEEE Trans. Nucl. Sci. 37, 1726 (1990)); P in InP, 10.4 against 8 eV (+30%, Massarani and Bourgoin, Phys. Rev. B 34, 2470 (1986)); Ga in GaN, 23.7 against 19 eV (+25%, IEEE Trans. Nucl. Sci. (2002)). The median error is 19%, against a pass mark of 25%. Of the 13 pairs whose measured values differ by a factor of 1.5 or more, 11 are in the right order, against a mark of 80%, and the error in their log ratios is 32% of those ratios' size, against a mark of 50%. Our rule for an empty site was changed after InP's first results had been seen. That is 7 of the 14 atoms that were planned, and the rest were left out for their cost and their little use in chips. Indium in InP wasn't among them, as its two measurements disagree (3 to 4 eV, and 6.7), but our 10.4 eV is at least 55% over both, and with 6.7 the pairs' order would just miss its mark. Our damage may be among any element and has to last only a picosecond or less, whereas a measurement is put down to one element, and sees only defects that last far longer."], "members": [{"member": "about 3° off [1 0 0], 53° from pointing at a bonded neighbour", "r²SCAN": 23.7}, {"member": "about 3° off [1 1 1], 3° from pointing at a bonded neighbour", "r²SCAN": 23.7}, {"member": "about 3° off [−1 −1 −1], 68° from pointing at a bonded neighbour", "r²SCAN": 8.69}, {"member": "about 3° off [1 1 0], 38° from pointing at a bonded neighbour", "r²SCAN": 11.4}, {"member": "random direction 1, along [−1 1 0.2], 43° from pointing at a bonded neighbour", "r²SCAN": 10.4}, {"member": "random direction 2, along [−1 0.15 0.55], 46° from pointing at a bonded neighbour", "r²SCAN": 28.4}, {"member": "random direction 3, along [−1 −0.72 0.65], 11° from pointing at a bonded neighbour", "note": "The site that is emptied is one of As.", "r²SCAN": 21.6}, {"member": "random direction 4, along [0.34 0.92 −1], 49° from pointing at a bonded neighbour", "r²SCAN": 9.52}, {"member": "random direction 5, along [0.27 −0.77 1], 48° from pointing at a bonded neighbour", "r²SCAN": 10.4}, {"member": "random direction 6, along [1 1 0.17], 28° from pointing at a bonded neighbour", "r²SCAN": 16.4}]}, {"quantity": "the energy stored in the relaxed damage that the weakest damaging kick leaves, in eV", "methods_and_checks": ["Single points in VASP, without spin, on the damage that r²SCAN's molecular dynamics left, relaxed in r²SCAN. The members' damage may be of different kinds. These energies haven't been checked against measurements."], "members": [{"member": "about 3° off [1 0 0], 53° from pointing at a bonded neighbour", "r²SCAN": 6.6, "PBEsol": 5.53, "RPBE": 5.62, "HSE06": 6.75}, {"member": "about 3° off [1 1 1], 3° from pointing at a bonded neighbour", "r²SCAN": 11.23, "PBEsol": 9.51, "RPBE": 9.98, "HSE06": 11.15}, {"member": "about 3° off [−1 −1 −1], 68° from pointing at a bonded neighbour", "r²SCAN": 5.43, "PBEsol": 4.61, "RPBE": 4.7, "HSE06": 5.48}, {"member": "about 3° off [1 1 0], 38° from pointing at a bonded neighbour", "r²SCAN": 5.43, "PBEsol": 4.61, "RPBE": 4.7, "HSE06": 5.48}, {"member": "random direction 1, along [−1 1 0.2], 43° from pointing at a bonded neighbour", "r²SCAN": 5.43, "PBEsol": 4.62, "RPBE": 4.71, "HSE06": 5.48}, {"member": "random direction 2, along [−1 0.15 0.55], 46° from pointing at a bonded neighbour", "r²SCAN": 11.86, "PBEsol": 9.91, "RPBE": 10.4, "HSE06": 11.68}, {"member": "random direction 3, along [−1 −0.72 0.65], 11° from pointing at a bonded neighbour", "note": "The site that is emptied is one of As.", "r²SCAN": 7.78, "PBEsol": 6.65, "RPBE": 7.11, "HSE06": 7.66}, {"member": "random direction 4, along [0.34 0.92 −1], 49° from pointing at a bonded neighbour", "r²SCAN": 5.43, "PBEsol": 4.61, "RPBE": 4.7, "HSE06": 5.48}, {"member": "random direction 5, along [0.27 −0.77 1], 48° from pointing at a bonded neighbour", "r²SCAN": 5.43, "PBEsol": 4.61, "RPBE": 4.7, "HSE06": 5.48}, {"member": "random direction 6, along [1 1 0.17], 28° from pointing at a bonded neighbour", "r²SCAN": 5.43, "PBEsol": 4.61, "RPBE": 4.7, "HSE06": 5.48}], "agreement": {"margin": 0.2, "all methods": {"on_each_member's_sign": {"agree": 10, "disagree": 0}, "on_each_pair's_order": {"agree": 30, "disagree": 0, "too_close_to_tell": 15}}, "PBEsol against r²SCAN": {"on_each_member's_sign": {"agree": 10, "disagree": 0}, "on_each_pair's_order": {"agree": 30, "disagree": 0, "too_close_to_tell": 15}, "mean_difference": -1.08, "mean_absolute_difference_as_percent_of_the_mean_size": 15.4, "mean_absolute_difference_in_changes_between_members_as_percent_of_their_mean_size": 16.6}, "RPBE against r²SCAN": {"on_each_member's_sign": {"agree": 10, "disagree": 0}, "on_each_pair's_order": {"agree": 30, "disagree": 0, "too_close_to_tell": 15}, "mean_difference": -0.873, "mean_absolute_difference_as_percent_of_the_mean_size": 12.5, "mean_absolute_difference_in_changes_between_members_as_percent_of_their_mean_size": 10.6}, "HSE06 against r²SCAN": {"on_each_member's_sign": {"agree": 10, "disagree": 0}, "on_each_pair's_order": {"agree": 30, "disagree": 0, "too_close_to_tell": 15}, "mean_difference": 0.007, "mean_absolute_difference_as_percent_of_the_mean_size": 1.2, "mean_absolute_difference_in_changes_between_members_as_percent_of_their_mean_size": 4.2}}}]}